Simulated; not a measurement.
{"formula": "Er(SO4)(OH)", "space_group": "P2_1/c", "property": "refractive index and optical absorption", "method": {"name": "r²SCAN by independent particles, moved to HSE06's gap, without excitons, local fields, phonons or spin–orbit coupling", "program": "our DFT code", "known_error": "We have no test with 4f electrons held in the core, and in our tests on 54 other crystals with direct gaps over 1.2 eV, it missed the refractive index measured below the gap by 3% on average."}, "notes": ["The 4f electrons of Er are held in the core, so every transition from or to them is missing, and the real crystal can absorb light below these onsets.", "The onsets share the error of HSE06's gap. In our tests on 19 crystals other than halides to which it gave over 6 eV, HSE06 missed the measured gap, mostly an edge of absorption, by 0.65 eV on average, and was usually too narrow.", "The remaining notes are on the crystal's structure and ground state.", "Er is calculated as trivalent, with its 4f electrons held in the core, so their moment and levels are left out. Its PAW file is pslibrary's, regenerated with an added f projector that was set by agreement with VASP.", "The gap in r²SCAN is usually too narrow, but the 4f levels that are left out, above all Pr's and Tb's, can really lie inside a wide gap, and make the real one narrower still."], "structure": {"cell": {"a": 7.894, "b": 10.875, "c": 10.858, "beta": 132.34}, "sites": [["Er", "4e", 0.2131, 0.0623, 0.3724], ["Er", "4e", 0.2779, 0.5738, 0.5901], ["H", "4e", 0.0428, 0.119, 0.879], ["H", "4e", 0.4484, 0.5868, 0.142], ["S", "4e", 0.1344, 0.1694, 0.6354], ["S", "4e", 0.411, 0.6919, 0.367], ["O", "4e", 0.0306, 0.544, 0.6303], ["O", "4e", 0.0494, 0.5935, 0.9014], ["O", "4e", 0.0991, 0.2006, 0.1592], ["O", "4e", 0.1237, 0.1703, 0.4949], ["O", "4e", 0.2323, 0.6274, 0.3528], ["O", "4e", 0.3171, 0.741, 0.2046], ["O", "4e", 0.3569, 0.1226, 0.7846], ["O", "4e", 0.4045, 0.1051, 0.0733], ["O", "4e", 0.4855, 0.0114, 0.3576], ["O", "4e", 0.4985, 0.7055, 0.9843]], "relaxed_in": "r²SCAN", "starting_structure": "a measured one from the Crystallography Open Database"}, "values": {"refractive_index_at_long_wavelengths": 1.7, "electronic_permittivity": 2.89, "refractive_index_at_589_nm": 1.71, "refractive_index_at_589_nm_by_polarisation": {"along b": 1.71, "at 59° from a": 1.71, "at 17° from c": 1.72}, "birefringence_at_long_wavelengths": 0.012, "birefringence_at_589_nm": 0.013, "abbe_number": 76, "onset_of_direct_absorption_at_1_per_μm_eV": 7.98, "onset_above_band_gap_eV": 0.25, "onset_of_direct_absorption_at_10_per_μm_eV": 8.21, "direct_absorption_at_589_nm_per_μm": 0, "efficiency_of_an_ideal_solar_cell_0.5_μm_thick_by_direct_absorption_percent": 0.0}, "ground_state": {"method": "r²SCAN", "program": "our DFT code", "energy_above_hull_meV_per_atom": 0, "magnetic_order_without_4f_moments": "none"}, "notes_on_the_results": {"notes": ["Every transition is moved up by 1.24 eV, which makes the least direct gap 7.73 eV, as in HSE06. That is also its band gap.", "The transition across r²SCAN's least direct gap, at Γ, is forbidden or nearly so: its Kane energy 2|p|²/m is under 0.01 eV. The first transition at that point whose mean Kane energy is 1 eV or more lies 0.75 eV higher.", "The polarisations' onsets lie close together: their spread, from where one reaches 1 per μm to where all do, is 0.08 eV.", "Up to 15 eV, the mean ε₂, smoothed by 0.1 eV, has a peak of 4.3 at 11.4 eV."]}, "run_times": {"this_property": ["Our DFT code, HSE06 single point with band energies (64 atoms, 8 k-points, bands at 6 k-points): 9.5 min on 32 vCPUs (AMD EPYC).", "Our DFT code, r²SCAN single point with independent-particle optics (64 atoms, 24 k-points, 12-point k-mesh for the optics, 404 bands, k·p interpolation between the k-points): 1.9 min on 16 vCPUs (AMD EPYC).", "Our DFT code, r²SCAN single point with independent-particle optics (64 atoms, 24 k-points, 1 k-point for the optics, 156 empty bands): 41 s on 16 vCPUs (AMD EPYC).", "Together these used 5.7 vCPU-hours."]}}